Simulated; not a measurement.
{"formula": "ZrSe2S", "space_group": "P2_1/m", "property": "surface energy and band edges", "of": {"face": "(1 0 -1)", "termination": "S, with 2 Se at 0.31 Å beneath it as cut"}, "method": {"name": "r²SCAN+rVV10 on a slab, with HSE06 for the band edges that are marked so", "program": "dft", "known_error": "In our tests on ten faces, ionisation energies were on average 0.4 eV off in HSE06 and 0.8 in r²SCAN, and up to 1.1 and 1.7 too low (MgO), and seven faces' affinities 0.3 and 0.4 eV off on average, and up to 0.9 and 1.2; the surface energy is untested."}, "notes": ["The band edges are the crystal's own, and leave out the face's states in the gap.", "Layers, chains or molecules can stay where the learned potential left them, with forces under the limit, so the outer atoms' moves are unsure.", "The cut breaks 5.3 Zr–S (2.80 Å) bonds per nm², for the two new faces together.", "The slab is bare and stoichiometric. A learned potential (PET-OMat) chose its cut and starting positions, from which r²SCAN+rVV10 relaxed it, with its middle held. A reconstruction may have been missed."], "caution": "The crystal's structure or ground state is in some doubt; see the notes after the results.", "structure": {"cell": {"a": 5.288, "b": 3.709, "c": 9.36, "beta": 97.61}, "sites": [["Zr", "2e", 0.2167, 0.25, 0.3536], ["Se", "2e", 0.0512, 0.25, 0.8226], ["Se", "2e", 0.6108, 0.25, 0.8305], ["S", "2e", 0.7375, 0.25, 0.4497]], "relaxed_in": "r²SCAN+rVV10", "starting_structure": "a calculated one from the Open Quantum Materials Database", "slab": {"atoms": 40, "thickness_A": 24.2, "surface_cell": {"a": 3.71, "b": 10.12, "gamma": 90.0}}}, "values": {"surface_energy_J_per_m2": 0.33, "ionisation_energy_eV": 5.56, "electron_affinity_eV": 4.77, "ionisation_energy_hse06_eV": 5.8, "electron_affinity_hse06_eV": 4.52, "gap_at_face_eV": 0.6, "filled_surface_states_above_valence_top_eV": 0.2, "tensile_surface_stress_averaged_over_directions_N_per_m": 0.0, "outer_atoms_move_out_from_slab_middle_A": {"S": -0.08}}, "ground_state": {"method": "r²SCAN+rVV10", "program": "dft", "energy_above_hull_meV_per_atom": 0, "magnetic_order": "none"}, "notes_on_the_results": {"notes": ["The remaining notes are on the crystal's structure and ground state.", "At its size, the gap in r²SCAN+rVV10 is typically 20 to 40% too narrow, by our tests, and can be under half the real one."]}, "run_times": {"this_property": ["The learned potential PET-OMat, first guess at the structure, which DFT may not use (8 atoms): 11 s on 4 vCPUs (Intel Xeon).", "The learned potential PET-OMat, screening and relaxations of candidate slabs, 3 runs (at most 128 atoms): from 32 s (1 face) to 4.1 min (14 faces) on 16 vCPUs (AMD EPYC), summing to 5.2 min.", "r²SCAN+rVV10 relaxation in a fixed cell (16 atoms, 20 k-points, cell with vacuum, 6 steps): 22 s on 4 vCPUs (Intel Xeon 6975P-C).", "r²SCAN+rVV10 relaxation in a fixed cell, 7 runs (cell with vacuum): from 17 s (24 atoms, 10 k-points, 5 steps) to 36 s (40 atoms, 10 k-points, 6 steps) on 16 vCPUs (AMD EPYC), summing to 2.7 min.", "r²SCAN+rVV10 single point, 11 runs: from 9 s (8 atoms, 60 k-points) to 33 s (24 atoms, 12 k-points, cell with vacuum) on 4 vCPUs, summing to 3.4 min.", "r²SCAN+rVV10 single point, 6 runs (cell with vacuum): from 10 s (24 atoms, 18 k-points) to 28 s (32 atoms, 24 k-points) on 16 vCPUs (AMD EPYC), summing to 1.9 min.", "r²SCAN+rVV10 single point with band energies, 4 runs (cell with vacuum): from 36 s (32 atoms, 24 k-points, bands at 21 k-points) to 53 s (24 atoms, 48 k-points, bands at 33 k-points) on 16 vCPUs, summing to 2.7 min.", "r²SCAN+rVV10 single point with band energies, 2 runs (8 atoms, bands at 1 k-point): 7 s (40 k-points) and 10 s (80 k-points) on 4 vCPUs (AMD EPYC).", "HSE06 single point with band energies (8 atoms, 80 k-points, bands at 3 k-points): 24 s on 16 vCPUs (Intel Xeon).", "HSE06 single point, 4 runs (cell with vacuum): from 26 s (16 atoms, 20 k-points) to 56 s (24 atoms, 10 k-points) on 16 vCPUs (AMD EPYC), summing to 3.0 min.", "Together these used 4.5 vCPU-hours.", "These runs were for 4 cuts of its faces together."]}}